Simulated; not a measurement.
{"series": "A radical breaks one of a surface atom's bonds (the etchant: H; the atom's end groups: H₃; the atom's bonds to the solid: 1; the atom that the radical attacks: the reacting one; the earlier steps: 2 × H₂; the kind of bond: one to the solid)", "what_changes": "the surface and its site", "about": "These values are gathered from the members' own records, and the series may have further members that aren't given here. A pair of members is compared in the methods that have both. The methods disagree on it if two put it in opposite orders, each by more than any stated margin, and it's otherwise too close to tell if one is within that margin. Signs are counted likewise. A percentage is null where the mean size is within the margin. Agreement between methods doesn't show that they're right.", "quantities": [{"quantity": "the barrier from the lowest earlier minimum on the surface to the saddle, in eV", "methods_and_checks": [{"for": ["4H-SiC(000-1), with one H on each top C atom; site 1; (*Si)CH₃; bond to *Si (a back bond)", "Ge(100)-(2×1), with one H on each dimer atom; site 1; (*Ge)GeH₃; bond to *Ge (a back bond)", "Ge(111), with one H on each top Ge atom; site 1; (*Ge)GeH₃; bond to *Ge (a back bond)", "Si(110), with one H on each top Si atom; site 1; (*Si)SiH₃; bond to *Si (a back bond)", "Si₀.₅Ge₀.₅(100)-(2×1), with one H on each dimer atom; site 6; (*Si)SiH₃; bond to *Si (a back bond)"], "about": "Plane-wave PAW DFT on slabs in VASP 6.6.1, with no zero-point terms. A learned potential proposed the structures, r²SCAN+rVV10 converged them, and any other method is a single point on those. For five abstractions of H from silanes and germane by H or Br atoms in the gas, whose measured activation energies are 0.03 to 0.22 eV, r²SCAN+rVV10 and HSE06-D3(BJ) gave no barrier, and CCSD(T) on r²SCAN+rVV10's paths was 67% too low, so all missed our mark. The highest step of one atom's removal didn't predict the measured activation energies of eight whole etches of Si and SiO₂, and missed our mark. Three of those, all by halogens or their atoms, had a stage for which no path to a stable product was found, and the other five were off by 0.8 eV on average (about 80%). These checks, and any counts of repeated searches, are from calculations in our DFT code, another code. The quickest 26 of 28 steps that were searched afresh in both codes had the same sort of outcome, though in one a search found only a part of the path. Their r²SCAN+rVV10 barriers and other energies differed by a mean 0.018 eV (under 2%), and by at most 0.05 eV but for two reaction energies (0.13 and 0.28 eV), whose searches probably found different products. The other 2 weren't compared. RPBE has no dispersion term, so can put a state that dispersion binds, as it does a large adsorbed molecule, far too high. The methods' agreement is therefore also counted without it."}, {"for": ["4H-SiC(0001), with one H on each top Si atom; site 1; (*C)SiH₃; bond to *C (a back bond)", "Si₀.₅Ge₀.₅(100)-(2×1), with one H on each dimer atom; site 5; (*Si)GeH₃; bond to *Si (a back bond)"], "about": "Plane-wave PAW DFT on slabs in VASP 6.6.1, with no zero-point terms. A learned potential proposed the structures, r²SCAN+rVV10 converged them, and any other method is a single point on those. For five abstractions of H from silanes and germane by H or Br atoms in the gas, whose measured activation energies are 0.03 to 0.22 eV, r²SCAN+rVV10 and HSE06-D3(BJ) gave no barrier, and CCSD(T) on r²SCAN+rVV10's paths was 67% too low, so all missed our mark. The highest step of one atom's removal didn't predict the measured activation energies of eight whole etches of Si and SiO₂, and missed our mark. Three of those, all by halogens or their atoms, had a stage for which no path to a stable product was found, and the other five were off by 0.8 eV on average (about 80%). These checks, and any counts of repeated searches, are from calculations in our DFT code, another code. The quickest 26 of 28 steps that were searched afresh in both codes had the same sort of outcome, though in one a search found only a part of the path. Their r²SCAN+rVV10 barriers and other energies differed by a mean 0.018 eV (under 2%), and by at most 0.05 eV but for two reaction energies (0.13 and 0.28 eV), whose searches probably found different products. The other 2 weren't compared. RPBE has no dispersion term, so can put a state that dispersion binds, as it does a large adsorbed molecule, far too high. The methods' agreement is therefore also counted without it. A value “on a cluster” is a hybrid's on the slab, corrected to the named method on a cluster that is cut from it, and so isn't independent of that hybrid's."}], "members": [{"member": "4H-SiC(000-1), with one H on each top C atom; site 1; (*Si)CH₃; bond to *Si (a back bond)", "note": "Its own record lists a doubt. A search for the etchant's first reaction there has a record of its own. Earlier steps left its group in a pit, and the value includes the relief of any strain there.", "r²SCAN+rVV10": 0.24, "HSE06-D3(BJ)": 0.33, "rev-vdW-DF2": 0.15, "RPBE": 0.16}, {"member": "4H-SiC(0001), with one H on each top Si atom; site 1; (*C)SiH₃; bond to *C (a back bond)", "note": "Its own record lists a doubt. Earlier steps left its group in a pit, and the value includes the relief of any strain there. ", "r²SCAN+rVV10": 0.09, "HSE06-D3(BJ)": 0.24, "rev-vdW-DF2": -0.03, "RPBE": 0.01, "ωB97M-V on a cluster": 0.38}, {"member": "Ge(100)-(2×1), with one H on each dimer atom; site 1; (*Ge)GeH₃; bond to *Ge (a back bond)", "note": "A path with no barrier was found. Earlier steps left its group in a pit, and the value includes the relief of any strain there."}, {"member": "Ge(111), with one H on each top Ge atom; site 1; (*Ge)GeH₃; bond to *Ge (a back bond)", "note": "A path with no barrier was found. Earlier steps left its group in a pit, and the value includes the relief of any strain there."}, {"member": "Si(110), with one H on each top Si atom; site 1; (*Si)SiH₃; bond to *Si (a back bond)", "note": "A path with no barrier was found. Earlier steps left its group in a pit, and the value includes the relief of any strain there."}, {"member": "Si₀.₅Ge₀.₅(100)-(2×1), with one H on each dimer atom; site 5; (*Si)GeH₃; bond to *Si (a back bond)", "note": "A path with no barrier was found. Earlier steps left its group in a pit, and the value includes the relief of any strain there."}, {"member": "Si₀.₅Ge₀.₅(100)-(2×1), with one H on each dimer atom; site 6; (*Si)SiH₃; bond to *Si (a back bond)", "note": "A path with no barrier was found. Earlier steps left its group in a pit, and the value includes the relief of any strain there."}], "agreement": {"margin": 0.03, "all methods but RPBE and ωB97M-V on a cluster": {"on_each_member's_sign": {"agree": 1, "disagree": 0, "too_close_to_tell": 1}, "on_each_pair's_order": {"agree": 1, "disagree": 0}}, "all methods": {"on_each_member's_sign": {"agree": 1, "disagree": 0, "too_close_to_tell": 1}, "on_each_pair's_order": {"agree": 1, "disagree": 0}}, "HSE06-D3(BJ) against r²SCAN+rVV10": {"on_each_member's_sign": {"agree": 2, "disagree": 0}, "on_each_pair's_order": {"agree": 1, "disagree": 0}, "mean_difference": 0.12, "mean_absolute_difference_as_percent_of_the_mean_size": 72.7, "mean_absolute_difference_in_changes_between_members_as_percent_of_their_mean_size": 40.0}, "rev-vdW-DF2 against r²SCAN+rVV10": {"on_each_member's_sign": {"agree": 1, "disagree": 0, "too_close_to_tell": 1}, "on_each_pair's_order": {"agree": 1, "disagree": 0}, "mean_difference": -0.105, "mean_absolute_difference_as_percent_of_the_mean_size": 63.6, "mean_absolute_difference_in_changes_between_members_as_percent_of_their_mean_size": 20.0}, "RPBE against r²SCAN+rVV10": {"on_each_member's_sign": {"agree": 1, "disagree": 0, "too_close_to_tell": 1}, "on_each_pair's_order": {"agree": 1, "disagree": 0}, "mean_difference": -0.08, "mean_absolute_difference_as_percent_of_the_mean_size": 48.5, "mean_absolute_difference_in_changes_between_members_as_percent_of_their_mean_size": 0.0}}}, {"quantity": "the largest rise on the whole way from the reactants to the products, any desorption included, in eV", "methods_and_checks": [{"for": ["4H-SiC(000-1), with one H on each top C atom; site 1; (*Si)CH₃; bond to *Si (a back bond)", "Ge(100)-(2×1), with one H on each dimer atom; site 1; (*Ge)GeH₃; bond to *Ge (a back bond)", "Ge(111), with one H on each top Ge atom; site 1; (*Ge)GeH₃; bond to *Ge (a back bond)", "Si(110), with one H on each top Si atom; site 1; (*Si)SiH₃; bond to *Si (a back bond)", "Si₀.₅Ge₀.₅(100)-(2×1), with one H on each dimer atom; site 6; (*Si)SiH₃; bond to *Si (a back bond)"], "about": "Plane-wave PAW DFT on slabs in VASP 6.6.1, with no zero-point terms. A learned potential proposed the structures, r²SCAN+rVV10 converged them, and any other method is a single point on those. For five abstractions of H from silanes and germane by H or Br atoms in the gas, whose measured activation energies are 0.03 to 0.22 eV, r²SCAN+rVV10 and HSE06-D3(BJ) gave no barrier, and CCSD(T) on r²SCAN+rVV10's paths was 67% too low, so all missed our mark. The highest step of one atom's removal didn't predict the measured activation energies of eight whole etches of Si and SiO₂, and missed our mark. Three of those, all by halogens or their atoms, had a stage for which no path to a stable product was found, and the other five were off by 0.8 eV on average (about 80%). These checks, and any counts of repeated searches, are from calculations in our DFT code, another code. The quickest 26 of 28 steps that were searched afresh in both codes had the same sort of outcome, though in one a search found only a part of the path. Their r²SCAN+rVV10 barriers and other energies differed by a mean 0.018 eV (under 2%), and by at most 0.05 eV but for two reaction energies (0.13 and 0.28 eV), whose searches probably found different products. The other 2 weren't compared. RPBE has no dispersion term, so can put a state that dispersion binds, as it does a large adsorbed molecule, far too high. The methods' agreement is therefore also counted without it."}, {"for": ["4H-SiC(0001), with one H on each top Si atom; site 1; (*C)SiH₃; bond to *C (a back bond)", "Si₀.₅Ge₀.₅(100)-(2×1), with one H on each dimer atom; site 5; (*Si)GeH₃; bond to *Si (a back bond)"], "about": "Plane-wave PAW DFT on slabs in VASP 6.6.1, with no zero-point terms. A learned potential proposed the structures, r²SCAN+rVV10 converged them, and any other method is a single point on those. For five abstractions of H from silanes and germane by H or Br atoms in the gas, whose measured activation energies are 0.03 to 0.22 eV, r²SCAN+rVV10 and HSE06-D3(BJ) gave no barrier, and CCSD(T) on r²SCAN+rVV10's paths was 67% too low, so all missed our mark. The highest step of one atom's removal didn't predict the measured activation energies of eight whole etches of Si and SiO₂, and missed our mark. Three of those, all by halogens or their atoms, had a stage for which no path to a stable product was found, and the other five were off by 0.8 eV on average (about 80%). These checks, and any counts of repeated searches, are from calculations in our DFT code, another code. The quickest 26 of 28 steps that were searched afresh in both codes had the same sort of outcome, though in one a search found only a part of the path. Their r²SCAN+rVV10 barriers and other energies differed by a mean 0.018 eV (under 2%), and by at most 0.05 eV but for two reaction energies (0.13 and 0.28 eV), whose searches probably found different products. The other 2 weren't compared. RPBE has no dispersion term, so can put a state that dispersion binds, as it does a large adsorbed molecule, far too high. The methods' agreement is therefore also counted without it. A value “on a cluster” is a hybrid's on the slab, corrected to the named method on a cluster that is cut from it, and so isn't independent of that hybrid's."}], "members": [{"member": "4H-SiC(000-1), with one H on each top C atom; site 1; (*Si)CH₃; bond to *Si (a back bond)", "note": "Its own record lists a doubt. A search for the etchant's first reaction there has a record of its own. Earlier steps left its group in a pit, and the value includes the relief of any strain there.", "r²SCAN+rVV10": 0.24, "HSE06-D3(BJ)": 0.33, "rev-vdW-DF2": 0.15, "RPBE": 0.22}, {"member": "4H-SiC(0001), with one H on each top Si atom; site 1; (*C)SiH₃; bond to *C (a back bond)", "note": "Its own record lists a doubt. Earlier steps left its group in a pit, and the value includes the relief of any strain there.", "r²SCAN+rVV10": 0.26, "HSE06-D3(BJ)": 0.35, "rev-vdW-DF2": 0.28, "RPBE": 0.08, "ωB97M-V on a cluster": 0.42}, {"member": "Ge(100)-(2×1), with one H on each dimer atom; site 1; (*Ge)GeH₃; bond to *Ge (a back bond)", "note": "No saddle was found. Its own record lists a doubt. Earlier steps left its group in a pit, and the value includes the relief of any strain there.", "r²SCAN+rVV10": 0.26, "HSE06-D3(BJ)": 0.37, "rev-vdW-DF2": 0.27, "RPBE": 0.0}, {"member": "Ge(111), with one H on each top Ge atom; site 1; (*Ge)GeH₃; bond to *Ge (a back bond)", "note": "No saddle was found. Its own record lists a doubt. Earlier steps left its group in a pit, and the value includes the relief of any strain there.", "r²SCAN+rVV10": 0.25, "HSE06-D3(BJ)": 0.36, "rev-vdW-DF2": 0.27, "RPBE": 0.0}, {"member": "Si(110), with one H on each top Si atom; site 1; (*Si)SiH₃; bond to *Si (a back bond)", "note": "No saddle was found. Its own record lists a doubt. Earlier steps left its group in a pit, and the value includes the relief of any strain there.", "r²SCAN+rVV10": 0.23, "HSE06-D3(BJ)": 0.34, "rev-vdW-DF2": 0.25, "RPBE": 0.0}, {"member": "Si₀.₅Ge₀.₅(100)-(2×1), with one H on each dimer atom; site 5; (*Si)GeH₃; bond to *Si (a back bond)", "note": "No saddle was found. Its own record lists a doubt. Earlier steps left its group in a pit, and the value includes the relief of any strain there.", "r²SCAN+rVV10": 0.25, "HSE06-D3(BJ)": 0.37, "rev-vdW-DF2": 0.26, "RPBE": 0.07}, {"member": "Si₀.₅Ge₀.₅(100)-(2×1), with one H on each dimer atom; site 6; (*Si)SiH₃; bond to *Si (a back bond)", "note": "No saddle was found. Its own record lists a doubt. Earlier steps left its group in a pit, and the value includes the relief of any strain there.", "r²SCAN+rVV10": 0.25, "HSE06-D3(BJ)": 0.37, "rev-vdW-DF2": 0.29, "RPBE": 0.0}], "agreement": {"margin": 0.03, "all methods but RPBE and ωB97M-V on a cluster": {"on_each_member's_sign": {"agree": 7, "disagree": 0}, "on_each_pair's_order": {"agree": 0, "disagree": 0, "too_close_to_tell": 21}}, "all methods": {"on_each_member's_sign": {"agree": 3, "disagree": 0, "too_close_to_tell": 4}, "on_each_pair's_order": {"agree": 0, "disagree": 6, "too_close_to_tell": 15}}, "HSE06-D3(BJ) against r²SCAN+rVV10": {"on_each_member's_sign": {"agree": 7, "disagree": 0}, "on_each_pair's_order": {"agree": 0, "disagree": 0, "too_close_to_tell": 21}, "mean_difference": 0.107, "mean_absolute_difference_as_percent_of_the_mean_size": 43.1, "mean_absolute_difference_in_changes_between_members_as_percent_of_their_mean_size": null}, "rev-vdW-DF2 against r²SCAN+rVV10": {"on_each_member's_sign": {"agree": 7, "disagree": 0}, "on_each_pair's_order": {"agree": 0, "disagree": 0, "too_close_to_tell": 21}, "mean_difference": 0.00429, "mean_absolute_difference_as_percent_of_the_mean_size": 12.1, "mean_absolute_difference_in_changes_between_members_as_percent_of_their_mean_size": null}, "RPBE against r²SCAN+rVV10": {"on_each_member's_sign": {"agree": 3, "disagree": 0, "too_close_to_tell": 4}, "on_each_pair's_order": {"agree": 0, "disagree": 0, "too_close_to_tell": 21}, "mean_difference": -0.196, "mean_absolute_difference_as_percent_of_the_mean_size": 78.7, "mean_absolute_difference_in_changes_between_members_as_percent_of_their_mean_size": null}}}, {"quantity": "the saddle's energy from the gas, in eV", "methods_and_checks": [{"for": ["4H-SiC(000-1), with one H on each top C atom; site 1; (*Si)CH₃; bond to *Si (a back bond)", "Ge(100)-(2×1), with one H on each dimer atom; site 1; (*Ge)GeH₃; bond to *Ge (a back bond)", "Ge(111), with one H on each top Ge atom; site 1; (*Ge)GeH₃; bond to *Ge (a back bond)", "Si(110), with one H on each top Si atom; site 1; (*Si)SiH₃; bond to *Si (a back bond)", "Si₀.₅Ge₀.₅(100)-(2×1), with one H on each dimer atom; site 6; (*Si)SiH₃; bond to *Si (a back bond)"], "about": "Plane-wave PAW DFT on slabs in VASP 6.6.1, with no zero-point terms. A learned potential proposed the structures, r²SCAN+rVV10 converged them, and any other method is a single point on those. For five abstractions of H from silanes and germane by H or Br atoms in the gas, whose measured activation energies are 0.03 to 0.22 eV, r²SCAN+rVV10 and HSE06-D3(BJ) gave no barrier, and CCSD(T) on r²SCAN+rVV10's paths was 67% too low, so all missed our mark. The highest step of one atom's removal didn't predict the measured activation energies of eight whole etches of Si and SiO₂, and missed our mark. Three of those, all by halogens or their atoms, had a stage for which no path to a stable product was found, and the other five were off by 0.8 eV on average (about 80%). These checks, and any counts of repeated searches, are from calculations in our DFT code, another code. The quickest 26 of 28 steps that were searched afresh in both codes had the same sort of outcome, though in one a search found only a part of the path. Their r²SCAN+rVV10 barriers and other energies differed by a mean 0.018 eV (under 2%), and by at most 0.05 eV but for two reaction energies (0.13 and 0.28 eV), whose searches probably found different products. The other 2 weren't compared. RPBE has no dispersion term, so can put a state that dispersion binds, as it does a large adsorbed molecule, far too high. The methods' agreement is therefore also counted without it."}, {"for": ["4H-SiC(0001), with one H on each top Si atom; site 1; (*C)SiH₃; bond to *C (a back bond)", "Si₀.₅Ge₀.₅(100)-(2×1), with one H on each dimer atom; site 5; (*Si)GeH₃; bond to *Si (a back bond)"], "about": "Plane-wave PAW DFT on slabs in VASP 6.6.1, with no zero-point terms. A learned potential proposed the structures, r²SCAN+rVV10 converged them, and any other method is a single point on those. For five abstractions of H from silanes and germane by H or Br atoms in the gas, whose measured activation energies are 0.03 to 0.22 eV, r²SCAN+rVV10 and HSE06-D3(BJ) gave no barrier, and CCSD(T) on r²SCAN+rVV10's paths was 67% too low, so all missed our mark. The highest step of one atom's removal didn't predict the measured activation energies of eight whole etches of Si and SiO₂, and missed our mark. Three of those, all by halogens or their atoms, had a stage for which no path to a stable product was found, and the other five were off by 0.8 eV on average (about 80%). These checks, and any counts of repeated searches, are from calculations in our DFT code, another code. The quickest 26 of 28 steps that were searched afresh in both codes had the same sort of outcome, though in one a search found only a part of the path. Their r²SCAN+rVV10 barriers and other energies differed by a mean 0.018 eV (under 2%), and by at most 0.05 eV but for two reaction energies (0.13 and 0.28 eV), whose searches probably found different products. The other 2 weren't compared. RPBE has no dispersion term, so can put a state that dispersion binds, as it does a large adsorbed molecule, far too high. The methods' agreement is therefore also counted without it. A value “on a cluster” is a hybrid's on the slab, corrected to the named method on a cluster that is cut from it, and so isn't independent of that hybrid's."}], "members": [{"member": "4H-SiC(000-1), with one H on each top C atom; site 1; (*Si)CH₃; bond to *Si (a back bond)", "note": "Its own record lists a doubt. A search for the etchant's first reaction there has a record of its own. Earlier steps left its group in a pit, and the value includes the relief of any strain there.", "r²SCAN+rVV10": 0.16, "HSE06-D3(BJ)": 0.3, "rev-vdW-DF2": 0.05, "RPBE": 0.22}, {"member": "4H-SiC(0001), with one H on each top Si atom; site 1; (*C)SiH₃; bond to *C (a back bond)", "note": "Its own record lists a doubt. Earlier steps left its group in a pit, and the value includes the relief of any strain there.", "r²SCAN+rVV10": 0.01, "HSE06-D3(BJ)": 0.22, "rev-vdW-DF2": -0.11, "RPBE": 0.08, "ωB97M-V on a cluster": 0.42}, {"member": "Ge(100)-(2×1), with one H on each dimer atom; site 1; (*Ge)GeH₃; bond to *Ge (a back bond)", "note": "A path with no barrier was found. Earlier steps left its group in a pit, and the value includes the relief of any strain there."}, {"member": "Ge(111), with one H on each top Ge atom; site 1; (*Ge)GeH₃; bond to *Ge (a back bond)", "note": "A path with no barrier was found. Earlier steps left its group in a pit, and the value includes the relief of any strain there."}, {"member": "Si(110), with one H on each top Si atom; site 1; (*Si)SiH₃; bond to *Si (a back bond)", "note": "A path with no barrier was found. Earlier steps left its group in a pit, and the value includes the relief of any strain there."}, {"member": "Si₀.₅Ge₀.₅(100)-(2×1), with one H on each dimer atom; site 5; (*Si)GeH₃; bond to *Si (a back bond)", "note": "A path with no barrier was found. Earlier steps left its group in a pit, and the value includes the relief of any strain there."}, {"member": "Si₀.₅Ge₀.₅(100)-(2×1), with one H on each dimer atom; site 6; (*Si)SiH₃; bond to *Si (a back bond)", "note": "A path with no barrier was found. Earlier steps left its group in a pit, and the value includes the relief of any strain there."}], "agreement": {"margin": 0.03, "all methods but RPBE and ωB97M-V on a cluster": {"on_each_member's_sign": {"agree": 1, "disagree": 1}, "on_each_pair's_order": {"agree": 1, "disagree": 0}}, "all methods": {"on_each_member's_sign": {"agree": 1, "disagree": 1}, "on_each_pair's_order": {"agree": 1, "disagree": 0}}, "HSE06-D3(BJ) against r²SCAN+rVV10": {"on_each_member's_sign": {"agree": 1, "disagree": 0, "too_close_to_tell": 1}, "on_each_pair's_order": {"agree": 1, "disagree": 0}, "mean_difference": 0.175, "mean_absolute_difference_as_percent_of_the_mean_size": 205.9, "mean_absolute_difference_in_changes_between_members_as_percent_of_their_mean_size": 46.7}, "rev-vdW-DF2 against r²SCAN+rVV10": {"on_each_member's_sign": {"agree": 1, "disagree": 0, "too_close_to_tell": 1}, "on_each_pair's_order": {"agree": 1, "disagree": 0}, "mean_difference": -0.115, "mean_absolute_difference_as_percent_of_the_mean_size": 135.3, "mean_absolute_difference_in_changes_between_members_as_percent_of_their_mean_size": 6.7}, "RPBE against r²SCAN+rVV10": {"on_each_member's_sign": {"agree": 1, "disagree": 0, "too_close_to_tell": 1}, "on_each_pair's_order": {"agree": 1, "disagree": 0}, "mean_difference": 0.065, "mean_absolute_difference_as_percent_of_the_mean_size": 76.5, "mean_absolute_difference_in_changes_between_members_as_percent_of_their_mean_size": 6.7}}}, {"quantity": "the adsorption energy, in eV", "methods_and_checks": [{"for": ["4H-SiC(000-1), with one H on each top C atom; site 1; (*Si)CH₃; bond to *Si (a back bond)"], "about": "Plane-wave PAW DFT on slabs in VASP 6.6.1, with no zero-point terms. A learned potential proposed the structures, r²SCAN+rVV10 converged them, and any other method is a single point on those. For five abstractions of H from silanes and germane by H or Br atoms in the gas, whose measured activation energies are 0.03 to 0.22 eV, r²SCAN+rVV10 and HSE06-D3(BJ) gave no barrier, and CCSD(T) on r²SCAN+rVV10's paths was 67% too low, so all missed our mark. The highest step of one atom's removal didn't predict the measured activation energies of eight whole etches of Si and SiO₂, and missed our mark. Three of those, all by halogens or their atoms, had a stage for which no path to a stable product was found, and the other five were off by 0.8 eV on average (about 80%). These checks, and any counts of repeated searches, are from calculations in our DFT code, another code. The quickest 26 of 28 steps that were searched afresh in both codes had the same sort of outcome, though in one a search found only a part of the path. Their r²SCAN+rVV10 barriers and other energies differed by a mean 0.018 eV (under 2%), and by at most 0.05 eV but for two reaction energies (0.13 and 0.28 eV), whose searches probably found different products. The other 2 weren't compared. RPBE has no dispersion term, so can put a state that dispersion binds, as it does a large adsorbed molecule, far too high. The methods' agreement is therefore also counted without it."}, {"for": ["4H-SiC(0001), with one H on each top Si atom; site 1; (*C)SiH₃; bond to *C (a back bond)", "Si₀.₅Ge₀.₅(100)-(2×1), with one H on each dimer atom; site 5; (*Si)GeH₃; bond to *Si (a back bond)"], "about": "Plane-wave PAW DFT on slabs in VASP 6.6.1, with no zero-point terms. A learned potential proposed the structures, r²SCAN+rVV10 converged them, and any other method is a single point on those. For five abstractions of H from silanes and germane by H or Br atoms in the gas, whose measured activation energies are 0.03 to 0.22 eV, r²SCAN+rVV10 and HSE06-D3(BJ) gave no barrier, and CCSD(T) on r²SCAN+rVV10's paths was 67% too low, so all missed our mark. The highest step of one atom's removal didn't predict the measured activation energies of eight whole etches of Si and SiO₂, and missed our mark. Three of those, all by halogens or their atoms, had a stage for which no path to a stable product was found, and the other five were off by 0.8 eV on average (about 80%). These checks, and any counts of repeated searches, are from calculations in our DFT code, another code. The quickest 26 of 28 steps that were searched afresh in both codes had the same sort of outcome, though in one a search found only a part of the path. Their r²SCAN+rVV10 barriers and other energies differed by a mean 0.018 eV (under 2%), and by at most 0.05 eV but for two reaction energies (0.13 and 0.28 eV), whose searches probably found different products. The other 2 weren't compared. RPBE has no dispersion term, so can put a state that dispersion binds, as it does a large adsorbed molecule, far too high. The methods' agreement is therefore also counted without it. A value “on a cluster” is a hybrid's on the slab, corrected to the named method on a cluster that is cut from it, and so isn't independent of that hybrid's."}], "members": [{"member": "4H-SiC(000-1), with one H on each top C atom; site 1; (*Si)CH₃; bond to *Si (a back bond)", "note": "Its own record lists a doubt. A search for the etchant's first reaction there has a record of its own. Earlier steps left its group in a pit, and the value includes the relief of any strain there.", "r²SCAN+rVV10": -0.08, "HSE06-D3(BJ)": -0.03, "rev-vdW-DF2": -0.1, "RPBE": 0.06}, {"member": "4H-SiC(0001), with one H on each top Si atom; site 1; (*C)SiH₃; bond to *C (a back bond)", "note": "Its own record lists a doubt. Earlier steps left its group in a pit, and the value includes the relief of any strain there.", "r²SCAN+rVV10": -0.07, "HSE06-D3(BJ)": -0.02, "rev-vdW-DF2": -0.08, "RPBE": 0.06, "ωB97M-V on a cluster": 0.05}, {"member": "Si₀.₅Ge₀.₅(100)-(2×1), with one H on each dimer atom; site 5; (*Si)GeH₃; bond to *Si (a back bond)", "note": "Its own record lists a doubt. Earlier steps left its group in a pit, and the value includes the relief of any strain there.", "r²SCAN+rVV10": -0.09, "CCSD(T) on a cluster": 0.01, "HSE06-D3(BJ)": -0.02, "rev-vdW-DF2": -0.1, "RPBE": 0.07, "ωB97M-V on a cluster": 0.04}], "agreement": {"margin": 0.03, "all methods but RPBE and ωB97M-V on a cluster and CCSD(T) on a cluster": {"on_each_member's_sign": {"agree": 0, "disagree": 0, "too_close_to_tell": 3}, "on_each_pair's_order": {"agree": 0, "disagree": 0, "too_close_to_tell": 3}}, "all methods": {"on_each_member's_sign": {"agree": 0, "disagree": 3}, "on_each_pair's_order": {"agree": 0, "disagree": 0, "too_close_to_tell": 3}}, "HSE06-D3(BJ) against r²SCAN+rVV10": {"on_each_member's_sign": {"agree": 0, "disagree": 0, "too_close_to_tell": 3}, "on_each_pair's_order": {"agree": 0, "disagree": 0, "too_close_to_tell": 3}, "mean_difference": 0.0567, "mean_absolute_difference_as_percent_of_the_mean_size": 70.8, "mean_absolute_difference_in_changes_between_members_as_percent_of_their_mean_size": null}, "rev-vdW-DF2 against r²SCAN+rVV10": {"on_each_member's_sign": {"agree": 3, "disagree": 0}, "on_each_pair's_order": {"agree": 0, "disagree": 0, "too_close_to_tell": 3}, "mean_difference": -0.0133, "mean_absolute_difference_as_percent_of_the_mean_size": 16.7, "mean_absolute_difference_in_changes_between_members_as_percent_of_their_mean_size": null}, "RPBE against r²SCAN+rVV10": {"on_each_member's_sign": {"agree": 0, "disagree": 3}, "on_each_pair's_order": {"agree": 0, "disagree": 0, "too_close_to_tell": 3}, "mean_difference": 0.143, "mean_absolute_difference_as_percent_of_the_mean_size": 179.2, "mean_absolute_difference_in_changes_between_members_as_percent_of_their_mean_size": null}, "ωB97M-V on a cluster against r²SCAN+rVV10": {"on_each_member's_sign": {"agree": 0, "disagree": 2}, "on_each_pair's_order": {"agree": 0, "disagree": 0, "too_close_to_tell": 1}, "mean_difference": 0.125, "mean_absolute_difference_as_percent_of_the_mean_size": 156.2, "mean_absolute_difference_in_changes_between_members_as_percent_of_their_mean_size": null}}}, {"quantity": "the reaction energy, in eV", "methods_and_checks": [{"for": ["4H-SiC(000-1), with one H on each top C atom; site 1; (*Si)CH₃; bond to *Si (a back bond)", "Ge(100)-(2×1), with one H on each dimer atom; site 1; (*Ge)GeH₃; bond to *Ge (a back bond)", "Ge(111), with one H on each top Ge atom; site 1; (*Ge)GeH₃; bond to *Ge (a back bond)", "Si(110), with one H on each top Si atom; site 1; (*Si)SiH₃; bond to *Si (a back bond)", "Si₀.₅Ge₀.₅(100)-(2×1), with one H on each dimer atom; site 6; (*Si)SiH₃; bond to *Si (a back bond)"], "about": "Plane-wave PAW DFT on slabs in VASP 6.6.1, with no zero-point terms. A learned potential proposed the structures, r²SCAN+rVV10 converged them, and any other method is a single point on those. For five abstractions of H from silanes and germane by H or Br atoms in the gas, whose measured activation energies are 0.03 to 0.22 eV, r²SCAN+rVV10 and HSE06-D3(BJ) gave no barrier, and CCSD(T) on r²SCAN+rVV10's paths was 67% too low, so all missed our mark. The highest step of one atom's removal didn't predict the measured activation energies of eight whole etches of Si and SiO₂, and missed our mark. Three of those, all by halogens or their atoms, had a stage for which no path to a stable product was found, and the other five were off by 0.8 eV on average (about 80%). These checks, and any counts of repeated searches, are from calculations in our DFT code, another code. The quickest 26 of 28 steps that were searched afresh in both codes had the same sort of outcome, though in one a search found only a part of the path. Their r²SCAN+rVV10 barriers and other energies differed by a mean 0.018 eV (under 2%), and by at most 0.05 eV but for two reaction energies (0.13 and 0.28 eV), whose searches probably found different products. The other 2 weren't compared. RPBE has no dispersion term, so can put a state that dispersion binds, as it does a large adsorbed molecule, far too high. The methods' agreement is therefore also counted without it."}, {"for": ["4H-SiC(0001), with one H on each top Si atom; site 1; (*C)SiH₃; bond to *C (a back bond)", "Si₀.₅Ge₀.₅(100)-(2×1), with one H on each dimer atom; site 5; (*Si)GeH₃; bond to *Si (a back bond)"], "about": "Plane-wave PAW DFT on slabs in VASP 6.6.1, with no zero-point terms. A learned potential proposed the structures, r²SCAN+rVV10 converged them, and any other method is a single point on those. For five abstractions of H from silanes and germane by H or Br atoms in the gas, whose measured activation energies are 0.03 to 0.22 eV, r²SCAN+rVV10 and HSE06-D3(BJ) gave no barrier, and CCSD(T) on r²SCAN+rVV10's paths was 67% too low, so all missed our mark. The highest step of one atom's removal didn't predict the measured activation energies of eight whole etches of Si and SiO₂, and missed our mark. Three of those, all by halogens or their atoms, had a stage for which no path to a stable product was found, and the other five were off by 0.8 eV on average (about 80%). These checks, and any counts of repeated searches, are from calculations in our DFT code, another code. The quickest 26 of 28 steps that were searched afresh in both codes had the same sort of outcome, though in one a search found only a part of the path. Their r²SCAN+rVV10 barriers and other energies differed by a mean 0.018 eV (under 2%), and by at most 0.05 eV but for two reaction energies (0.13 and 0.28 eV), whose searches probably found different products. The other 2 weren't compared. RPBE has no dispersion term, so can put a state that dispersion binds, as it does a large adsorbed molecule, far too high. The methods' agreement is therefore also counted without it. A value “on a cluster” is a hybrid's on the slab, corrected to the named method on a cluster that is cut from it, and so isn't independent of that hybrid's."}], "members": [{"member": "4H-SiC(000-1), with one H on each top C atom; site 1; (*Si)CH₃; bond to *Si (a back bond)", "note": "Its own record lists a doubt. A search for the etchant's first reaction there has a record of its own. Earlier steps left its group in a pit, and the value includes the relief of any strain there.", "r²SCAN+rVV10": -2.61, "HSE06-D3(BJ)": -2.5, "rev-vdW-DF2": -2.69, "RPBE": -3.12}, {"member": "4H-SiC(0001), with one H on each top Si atom; site 1; (*C)SiH₃; bond to *C (a back bond)", "note": "Its own record lists a doubt. Earlier steps left its group in a pit, and the value includes the relief of any strain there.", "r²SCAN+rVV10": -2.11, "HSE06-D3(BJ)": -1.64, "rev-vdW-DF2": -2.1, "RPBE": -2.81, "ωB97M-V on a cluster": -1.7}, {"member": "Ge(100)-(2×1), with one H on each dimer atom; site 1; (*Ge)GeH₃; bond to *Ge (a back bond)", "note": "Its own record lists a doubt. Earlier steps left its group in a pit, and the value includes the relief of any strain there.", "r²SCAN+rVV10": -1.4, "HSE06-D3(BJ)": -1.18, "rev-vdW-DF2": -1.58, "RPBE": -2.06}, {"member": "Ge(111), with one H on each top Ge atom; site 1; (*Ge)GeH₃; bond to *Ge (a back bond)", "note": "Its own record lists a doubt. Earlier steps left its group in a pit, and the value includes the relief of any strain there.", "r²SCAN+rVV10": -1.72, "HSE06-D3(BJ)": -1.52, "rev-vdW-DF2": -1.88, "RPBE": -2.34}, {"member": "Si(110), with one H on each top Si atom; site 1; (*Si)SiH₃; bond to *Si (a back bond)", "note": "Its own record lists a doubt. Earlier steps left its group in a pit, and the value includes the relief of any strain there.", "r²SCAN+rVV10": -1.99, "HSE06-D3(BJ)": -1.71, "rev-vdW-DF2": -2.05, "RPBE": -2.72}, {"member": "Si₀.₅Ge₀.₅(100)-(2×1), with one H on each dimer atom; site 5; (*Si)GeH₃; bond to *Si (a back bond)", "note": "Its own record lists a doubt. Earlier steps left its group in a pit, and the value includes the relief of any strain there.", "r²SCAN+rVV10": -1.35, "HSE06-D3(BJ)": -1.14, "rev-vdW-DF2": -1.48, "RPBE": -2.0}, {"member": "Si₀.₅Ge₀.₅(100)-(2×1), with one H on each dimer atom; site 6; (*Si)SiH₃; bond to *Si (a back bond)", "note": "Its own record lists a doubt. Earlier steps left its group in a pit, and the value includes the relief of any strain there.", "r²SCAN+rVV10": -1.32, "HSE06-D3(BJ)": -1.09, "rev-vdW-DF2": -1.38, "RPBE": -1.86}], "agreement": {"margin": 0.03, "all methods but RPBE and ωB97M-V on a cluster": {"on_each_member's_sign": {"agree": 7, "disagree": 0}, "on_each_pair's_order": {"agree": 19, "disagree": 1, "too_close_to_tell": 1}}, "all methods": {"on_each_member's_sign": {"agree": 7, "disagree": 0}, "on_each_pair's_order": {"agree": 19, "disagree": 1, "too_close_to_tell": 1}}, "HSE06-D3(BJ) against r²SCAN+rVV10": {"on_each_member's_sign": {"agree": 7, "disagree": 0}, "on_each_pair's_order": {"agree": 19, "disagree": 1, "too_close_to_tell": 1}, "mean_difference": 0.246, "mean_absolute_difference_as_percent_of_the_mean_size": 13.8, "mean_absolute_difference_in_changes_between_members_as_percent_of_their_mean_size": 21.1}, "rev-vdW-DF2 against r²SCAN+rVV10": {"on_each_member's_sign": {"agree": 7, "disagree": 0}, "on_each_pair's_order": {"agree": 20, "disagree": 0, "too_close_to_tell": 1}, "mean_difference": -0.0943, "mean_absolute_difference_as_percent_of_the_mean_size": 5.4, "mean_absolute_difference_in_changes_between_members_as_percent_of_their_mean_size": 14.0}, "RPBE against r²SCAN+rVV10": {"on_each_member's_sign": {"agree": 7, "disagree": 0}, "on_each_pair's_order": {"agree": 20, "disagree": 0, "too_close_to_tell": 1}, "mean_difference": -0.63, "mean_absolute_difference_as_percent_of_the_mean_size": 35.3, "mean_absolute_difference_in_changes_between_members_as_percent_of_their_mean_size": 17.1}}}]}